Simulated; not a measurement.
{"material": "amorphous Sb₅Se₉₅", "family": "selector and phase-change alloys", "design": {"base": "Se", "second": "Sb", "second_percent": 5, "third": null, "third_percent": 0, "fourth": null, "fourth_percent": 0}, "nominal_atomic_percent": {"Sb": 5.0, "Se": 95.0}, "method": "One cell of this glass, which learned potentials quenched from the melt and DFT then relaxed. One cell's values scatter about the glass's. The melts were cooled under a load, which was chosen to bring six trial glasses near their measured densities. So fast a quench leaves more disorder than a real glass has, and the composition may really crystallise or unmix. VASP then calculated the cells in r²SCAN+rVV10 at one k-point, without spin. A learned potential proposes how the ions follow a strain or a field, and directions in which it slides are pinned. That can leave one cell's modulus a fifth too high. The moduli are Voigt's averages, an upper bound. Neighbours are counted within 0.4 Å of the sum of their covalent radii but not across four-membered rings, and their means are over the atoms. The mean bond length averages each kind of bond's median. The formation energy is from the elements' crystals and molecules, with no correction. The electrons' responses are plain r²SCAN's. The spectrum is of independent electrons on a finer mesh, with the empty bands raised by HSE06's shift. Tauc's line is fitted where α is 100,000 to 400,000 per cm. The index is at 1550 nm, from that spectrum alone. The index leaves out the defects' absorption, below the Tauc gap or under 0.25 eV in r²SCAN. A nearly gapless cell's index can be a fifth from the others'.", "check_against_measurements": {"summary": "Against measurements on chalcogenide films and glasses, this method's mean error, and its root-mean-square error in a change, were: density 3% low and 4% (32 cases, and 1 with no value); Young's modulus 14% low and 20% (32 cases); index 7% high and 11% (18 cases); dielectric constant κ 4% high and 24% (8 cases, and 2 with no value); Tauc gap 22% low and 29% (27 cases). Over amorphous materials of all sorts, they were 1% high and 2% for 50 bond lengths, and 1% high and 13% for 53 coordination numbers. Between like materials the Tauc gap did no better than predicting no change. There were too few cases to judge dielectric constant κ. No formation energy or thermal conductivity was compared.", "properties": {"density": {"bar": "met", "least_change_taken_as_resolved": "10%"}, "Young's modulus": {"bar": "missed, with an error in a change of 20%, against a bar of 13% and 44% for predicting no change", "least_change_taken_as_resolved": "22%"}, "refractive index": {"bar": "missed, with an error in a change of 11%, against a bar of 3.5% and 22% for predicting no change", "least_change_taken_as_resolved": "13%"}, "mean bond length": {"bar": "missed, with an error in a change of 2.7% among films, against a bar of 2% and 22% for predicting no change", "least_change_taken_as_resolved": "4%"}, "mean coordination number": {"bar": "missed, with an error in a change of 13% (15% among films), against a bar of 10% and 69% for predicting no change", "least_change_taken_as_resolved": "17%"}}, "failed": {"Tauc gap, between like materials": "an error in a change of 29%, against a bar of 9% and 24% for predicting no change"}}, "atoms_in_the_cell": {"Sb": 6, "Se": 95}, "density_g_per_cm3": 4.33, "youngs_modulus_gpa": 12.951, "mean_coordination": 2.059, "mean_bond_length_angstrom": 2.404, "formation_energy_ev_per_atom": 0.062, "bulk_modulus_gpa": 10.513, "shear_modulus_gpa": 5.002, "failures": [], "structure_from_the_learned_potential": {"cubic_cell_side_angstrom": 14.662, "positions_angstrom": {"Sb": [[9.854, 13.531, 11.927], [14.498, 3.569, 8.524], [12.567, 14.336, 9.393], [7.195, 10.338, 3.196], [0.019, 6.821, 10.301], [1.686, 2.323, 5.239]], "Se": [[5.71, 8.626, 13.992], [12.965, 1.151, 5.789], [4.869, 13.719, 4.321], [0.867, 5.83, 13.548], [8.531, 12.971, 1.024], [14.186, 3.53, 3.87], [8.083, 5.606, 14.338], [1.22, 0.0, 8.382], [6.242, 13.359, 0.865], [4.412, 14.302, 6.514], [2.997, 3.716, 3.486], [9.84, 0.89, 3.86], [11.991, 10.292, 0.722], [1.371, 5.148, 1.041], [12.865, 5.547, 8.922], [4.265, 5.044, 8.222], [2.725, 8.215, 4.387], [4.24, 7.965, 2.631], [6.193, 5.935, 7.063], [13.49, 9.45, 10.019], [6.195, 4.756, 2.462], [1.075, 4.544, 6.436], [14.55, 12.763, 8.764], [12.594, 12.559, 0.988], [9.886, 3.918, 2.045], [5.733, 2.886, 13.035], [8.562, 0.703, 10.606], [2.918, 10.231, 10.895], [6.187, 6.906, 3.436], [1.101, 13.661, 4.693], [13.675, 14.007, 11.961], [11.588, 9.858, 7.47], [9.101, 1.722, 1.806], [12.698, 6.822, 5.884], [5.013, 12.644, 10.29], [1.603, 4.522, 10.171], [11.97, 9.042, 11.75], [1.462, 0.526, 0.15], [4.557, 0.228, 9.878], [14.182, 2.737, 11.818], [10.195, 6.444, 13.703], [6.794, 6.867, 12.849], [3.058, 10.537, 4.862], [5.349, 11.268, 1.577], [10.461, 6.619, 6.352], [3.065, 7.91, 11.434], [11.842, 3.321, 6.235], [13.887, 9.196, 14.559], [5.168, 3.242, 9.339], [11.621, 14.238, 6.738], [2.124, 2.37, 13.611], [2.654, 10.618, 7.187], [2.175, 11.571, 14.224], [4.164, 1.972, 6.614], [11.968, 3.762, 0.932], [1.583, 7.353, 8.261], [0.027, 11.691, 3.927], [8.592, 9.25, 1.31], [9.283, 7.511, 2.786], [3.124, 13.655, 13.982], [8.013, 11.636, 12.142], [8.781, 2.364, 12.24], [1.143, 11.033, 12.157], [5.297, 3.347, 4.09], [5.965, 12.782, 12.467], [0.69, 9.332, 7.332], [8.581, 12.543, 3.349], [13.543, 4.779, 12.815], [12.62, 12.613, 3.319], [12.682, 1.173, 12.938], [5.415, 4.523, 11.41], [5.133, 9.032, 8.532], [12.647, 8.434, 4.149], [8.205, 2.885, 6.477], [4.091, 3.207, 0.017], [2.287, 0.48, 10.423], [10.836, 12.428, 9.823], [9.865, 9.363, 10.888], [7.997, 0.867, 5.321], [0.095, 6.575, 2.428], [3.46, 7.96, 13.742], [2.781, 14.247, 3.211], [0.693, 8.735, 1.669], [7.69, 11.702, 8.215], [10.739, 3.54, 11.558], [9.059, 12.299, 6.421], [10.185, 2.742, 7.742], [10.143, 5.8, 11.448], [5.927, 10.744, 6.979], [6.834, 8.332, 9.831], [10.283, 10.46, 5.59], [7.663, 6.21, 8.766], [10.229, 8.174, 8.294], [13.226, 2.22, 2.123], [11.557, 7.186, 2.468]]}}, "structure_relaxed_by_dft": {"cubic_cell_side_angstrom": 14.67, "positions_angstrom": {"Sb": [[9.724, 13.688, 11.995], [0.03, 3.615, 8.523], [12.749, 14.267, 9.588], [7.12, 10.293, 3.246], [0.204, 6.851, 10.274], [1.726, 2.405, 5.179]], "Se": [[5.711, 8.528, 14.065], [13.083, 1.042, 5.703], [4.881, 13.652, 4.324], [0.834, 5.798, 13.667], [8.374, 12.844, 0.964], [14.147, 3.525, 3.91], [8.138, 5.547, 14.343], [1.206, 14.597, 8.243], [6.074, 13.205, 0.844], [4.423, 14.274, 6.532], [3.068, 3.765, 3.436], [9.834, 0.859, 3.848], [11.884, 10.228, 0.758], [1.141, 5.085, 1.172], [13.019, 5.534, 8.928], [4.451, 5.122, 8.202], [2.708, 8.134, 4.417], [4.114, 7.823, 2.596], [6.384, 6.074, 7.114], [13.521, 9.58, 9.861], [6.286, 4.753, 2.47], [1.217, 4.622, 6.417], [14.652, 12.649, 8.769], [12.484, 12.51, 0.885], [9.934, 3.924, 2.024], [5.65, 2.814, 13.046], [8.309, 0.774, 10.716], [2.919, 10.123, 10.937], [6.135, 6.888, 3.443], [1.129, 13.706, 4.609], [13.866, 14.056, 12.038], [11.625, 10.174, 7.409], [9.079, 1.755, 1.829], [12.632, 7.022, 6.104], [4.882, 12.573, 10.201], [1.752, 4.638, 10.195], [12.055, 8.788, 11.513], [1.402, 0.417, 0.175], [4.557, 0.187, 9.771], [14.082, 2.79, 11.86], [10.258, 6.375, 13.664], [6.827, 6.794, 12.866], [3.074, 10.482, 4.777], [5.249, 11.091, 1.593], [10.474, 6.675, 6.788], [3.131, 7.801, 11.433], [12.127, 3.214, 6.305], [13.767, 9.088, 14.618], [5.302, 3.282, 9.311], [11.82, 14.175, 6.739], [2.005, 2.313, 13.658], [2.666, 10.689, 7.093], [2.202, 11.462, 14.261], [4.172, 1.916, 6.501], [12.024, 3.712, 0.898], [1.658, 7.441, 8.168], [14.657, 11.774, 3.853], [8.568, 9.226, 1.372], [9.183, 7.395, 2.754], [3.065, 13.58, 13.965], [7.993, 11.66, 12.127], [8.697, 2.408, 12.359], [1.128, 10.861, 12.228], [5.335, 3.309, 4.08], [5.887, 12.629, 12.371], [0.664, 9.431, 7.35], [8.427, 12.558, 3.301], [13.514, 4.878, 12.786], [12.61, 12.735, 3.212], [12.653, 1.135, 12.954], [5.526, 4.5, 11.417], [5.145, 9.119, 8.491], [12.427, 8.516, 4.25], [8.52, 3.055, 6.514], [3.991, 3.23, 14.63], [2.298, 0.571, 10.254], [10.84, 12.535, 9.974], [9.96, 9.185, 10.678], [8.041, 1.06, 5.371], [14.628, 6.605, 2.57], [3.504, 7.776, 13.754], [2.879, 14.36, 3.204], [0.585, 8.716, 1.735], [7.646, 11.897, 8.185], [10.737, 3.398, 11.627], [9.016, 12.513, 6.405], [10.411, 2.65, 7.834], [10.187, 5.662, 11.424], [5.927, 10.868, 6.937], [6.782, 8.512, 9.912], [10.262, 10.68, 5.529], [7.777, 6.433, 8.885], [9.945, 8.694, 8.178], [13.208, 2.177, 2.189], [11.498, 7.152, 2.559]]}}, "run_times": ["melt and quench on a learned NEP in LAMMPS, and an anneal on PET-MAD-S 1.6, 6 runs (97 to 101 atoms): 680 to 1,158 s each on 4 vCPUs (AMD EPYC, Intel Xeon).", "r²SCAN+rVV10 relaxation in VASP, 6 runs (97 to 101 atoms): 919 to 2,562 s each on 16 vCPUs (AMD EPYC).", "r²SCAN response to a field in VASP, 3 runs (97 to 101 atoms): 1,474 to 7,186 s each on 16 vCPUs (AMD EPYC, Intel Xeon).", "r²SCAN+rVV10 force constants in VASP, 3 runs (97 to 101 atoms): 640 to 764 s each on 16 vCPUs (AMD EPYC, Intel Xeon).", "r²SCAN+rVV10 elastic constants in VASP, 5 runs (97 to 101 atoms): 921 to 1,307 s each on 16 vCPUs (AMD EPYC).", "HSE06 levels in VASP, 4 runs (97 to 101 atoms): 164 to 285 s each on 16 vCPUs (AMD EPYC).", "r²SCAN optical spectrum in VASP, 4 runs (97 to 101 atoms): 688 to 1,066 s each on 16 vCPUs (AMD EPYC, Intel Xeon).", "r²SCAN response to a field in VASP, with no result: 97 s on 16 vCPUs (AMD EPYC).", "r²SCAN+rVV10 elastic constants in VASP, with no result: 337 s on 16 vCPUs (AMD EPYC)."]}